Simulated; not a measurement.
{"formula": "HoAuSn", "space_group": "F-43m", "property": "electronic permittivity and Born charges", "method": {"name": "HSE06 perturbation theory, with the ions held, on the structure from r²SCAN", "program": "our DFT code", "known_error": "In our tests of HSE06 on 19 crystals without moments, the electronic permittivity was typically 2% from the measured one, and at worst 35% too low, but no tested crystal had 4f in the core."}, "notes": ["The indices and the reflectance, at normal incidence, hold well below the gap and above the vibrations, and the polarisability is by Clausius and Mossotti's relation.", "The structure's stability wasn't tested in HSE06.", "The remaining notes are on the crystal's structure and ground state.", "Ho is calculated as trivalent, with its 4f electrons held in the core, so their moment and levels are left out. Its PAW file is pslibrary's, regenerated with an added f projector that was set by agreement with VASP.", "In an intermetallic compound, boride, carbide or silicide of a transition metal, the gap in r²SCAN can be too wide as well as too narrow.", "With spin–orbit coupling a gap in r²SCAN is usually too narrow, so it needn't be nearer the real one than the gap without.", "The ground state's values with spin–orbit coupling are our DFT code's without it, plus the changes that VASP finds in r²SCAN, since our DFT code can't add it with our PAW files that hold 4f electrons in the core."], "caution": "Some of these results are doubtful; see the notes after them.", "values": {"electronic_permittivity": 18.3, "refractive_index": 4.27, "principal_refractive_indices": [4.275, 4.275, 4.275], "birefringence": 0.0, "reflectance_below_the_gap": 0.385, "electronic_polarisability_Å3_per_formula_unit": 15.0, "electronic_permittivity_tensor": [[18.3, 0, 0], [0, 18.3, 0], [0, 0, 18.3]], "born_charges_e": [{"site": "Ho", "mean": 1.54}, {"site": "Au", "mean": -1.53}, {"site": "Sn", "mean": -0.01}]}, "structure": {"cell": {"a": 6.657}, "sites": [["Ho", "4a", 0, 0, 0], ["Au", "4c", 0.25, 0.25, 0.25], ["Sn", "4b", 0.5, 0.5, 0.5]], "relaxed_in": "r²SCAN", "starting_structure": "a measured one from the Crystallography Open Database"}, "ground_state": {"method": "r²SCAN", "program": "our DFT code", "energy_above_hull_meV_per_atom": 0, "magnetic_order_without_4f_moments": "none"}, "notes_on_the_results": {"notes": ["Where the gap without exact exchange is narrow or closed, as it is here, HSE06's electronic permittivity can be far off.", "Spin–orbit coupling closes the gap in r²SCAN, so these values, which leave it out, may be far off."]}, "run_times": {"this_property": ["Our DFT code, HSE06 single point (3 atoms, 5×5×5 k-mesh): 15 s on 16 vCPUs (AMD EPYC).", "Our DFT code, HSE06 DFPT permittivity and Born charges with their ground state (3 atoms, 5×5×5 k-mesh, 8×8×8 non-uniform k-mesh for the field's response in a reduced basis, 3×3×3 k-mesh for the exact exchange in that response): 2.0 min on 16 vCPUs (AMD EPYC).", "Together these used 36 vCPU-minutes."]}}